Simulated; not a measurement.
{"formula": "Li4RaN2", "space_group": "I4_1/amd", "property": "electric field gradients and quadrupole couplings", "method": {"name": "r²SCAN", "program": "dft", "known_error": "In our tests on 74 crystals, 83 quadrupole couplings of various elements lay typically 10% from the measured ones, and within 25% four times in five, though small ones can be far off."}, "notes": ["The gradients are for atoms at rest. Vzz is the tensor's principal value of largest size. A coupling is the size of eQVzz/h, for the isotope's tabulated quadrupole moment Q (Stone, IAEA, INDC(NDS)-0833, 2021). A site's number counts its element's sites in the structure's order.", "We haven't compared a gradient at Ra with measurement, so the known error doesn't cover it.", "The values leave out spin–orbit coupling.", "The remaining notes are on the crystal's structure and ground state.", "Nearly all the compounds of Ra from which the hull is built are copies of like elements' compounds, so a missing competing phase is likelier than usual."], "caution": "Some of these results are doubtful; see the notes after them.", "values": {"sites": {"Li1": {"Vzz_1e21_V_per_m2": -0.74, "asymmetry": 0.02, "isotope": "7Li", "quadrupole_coupling_size_MHz": 0.719, "highest_NQR_line_MHz": 0.36}, "Li2": {"Vzz_1e21_V_per_m2": 0.41, "asymmetry": 0.3, "isotope": "7Li", "quadrupole_coupling_size_MHz": 0.398, "highest_NQR_line_MHz": 0.202}, "Ra": {"Vzz_1e21_V_per_m2": -53.3, "asymmetry": 0.0}, "N": {"Vzz_1e21_V_per_m2": -1.11, "asymmetry": 0.92, "Vzz_axis": "at right angles to c", "isotope": "14N", "quadrupole_coupling_size_MHz": 0.549, "highest_NQR_line_MHz": 0.537}}}, "structure": {"origin_choice": 2, "cell": {"a": 3.871, "c": 28.866}, "sites": [["Li", "8e", 0, 0.25, 0.2971], ["Li", "8e", 0, 0.25, 0.7705], ["Ra", "4a", 0, 0.75, 0.125], ["N", "8e", 0, 0.25, 0.052]], "relaxed_in": "r²SCAN", "starting_structure": "a guess, made by putting other elements into another crystal's structure, with its cell estimated from like compounds, by learned potentials and a fit to DFT's volumes"}, "ground_state": {"method": "r²SCAN", "program": "dft", "energy_above_hull_meV_per_atom": 16, "magnetic_order": "none"}, "notes_on_the_results": {"notes": ["By Löwdin's projections, N's p orbital along the axis of Vzz holds 1.57 electrons, and the two across it 1.52 each on average. These counts move charge from anions to cations, so they compare only between sites with like neighbours, and to about 0.03 electron. In our tests an imbalance of under 0.2 electron followed the gradient poorly.", "Where the asymmetry is near 1, Vzz's sign and axis say little.", "The remaining notes are on the crystal's structure and ground state.", "At its size, the gap in r²SCAN is typically 20 to 40% too narrow, by our tests, and can be under half the real one."]}, "run_times": {"this_property": ["r²SCAN single point with electric field gradients (14 atoms, 200 k-points): 18 s on 4 vCPUs (Intel Xeon).", "r²SCAN single point (14 atoms, 200 k-points): 25 s on 4 vCPUs (Intel Xeon).", "Together these used 2.9 vCPU-minutes."]}}